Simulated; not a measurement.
{"formula": "Ag7CuF12", "space_group": "P-1", "property": "magnetic ground state among collinear orders", "method": {"name": "r²SCAN+U (U = 3 eV on Cu)", "program": "dft", "known_error": "It can choose the wrong order, or give one to a crystal that really has none, and on three antiferromagnets of divalent Cu in our tests, r²SCAN with a U made the strongest coupling 1.3 to 1.9 times the measured one. Its competing phases and elements may have used any of our builds. Put on one zero, their energies agreed within 0.13 meV per atom in nine of ten, but about one magnetic run in fifty ended in another state."}, "notes": ["The moments are spins alone, and a site's is that within a sphere whose radius is about 0.4 of its atom's shortest bond.", "A label such as Ag1 counts that element's sites, in the structure's order.", "Where Cu is beyond divalent, the gap and the moments can be false: r²SCAN with a U gave both to LaCuO₃, whose films are paramagnetic metals (Wang et al., arXiv:2504.07369, 2025).", "With a U, an order of the d orbitals can distort a crystal far more than it really does."], "caution": "Some of these results are doubtful; see the notes after them.", "structure": {"cell": {"a": 6.325, "b": 6.643, "c": 7.226, "alpha": 80.1, "beta": 80.74, "gamma": 72.13}, "sites": [["Ag", "1a", 0, 0, 0], ["Ag", "2i", 0.0078, 0.241, 0.5035], ["Ag", "2i", 0.4786, 0.2862, 0.7039], ["Ag", "2i", 0.4906, 0.2144, 0.2281], ["Cu", "1c", 0, 0.5, 0], ["F", "2i", 0.0866, 0.2348, 0.8001], ["F", "2i", 0.1059, 0.268, 0.1844], ["F", "2i", 0.2979, 0.4522, 0.4693], ["F", "2i", 0.3017, 0.5086, 0.9032], ["F", "2i", 0.3076, 0.9254, 0.4868], ["F", "2i", 0.3316, 0.8756, 0.0695]], "relaxed_in": "r²SCAN+U (U = 3 eV on Cu)", "starting_structure": "a calculated one from the Alexandria database"}, "values": {"magnetic_order": "ferrimagnetic", "kind_of_order_is_decided_in_this_method": false, "net_moment_μB_per_formula_unit": 0.0, "site_moments_μB": {"Ag1": 0.46, "Ag2": -0.11, "Ag3": -0.41, "Cu": 0.77, "F5": -0.11, "F3": -0.09, "F1": 0.08, "F2": 0.04}, "list_of_orders": [{"order": "spins opposed in none of the Ag1–Cu pairs at 3.32 Å, all of the Ag3–Cu pairs at 3.48 Å, all of the Ag3–Ag3 pairs at 3.76 Å and all of the Ag1–Ag3 pairs at 4.01 Å", "energy_meV_per_magnetic_atom": -21}, {"order": "the ground state's order (spins opposed in none of the Ag1–Cu pairs at 3.32 Å, all of the Ag3–Cu pairs at 3.48 Å, none of the Ag3–Ag3 pairs at 3.76 Å and all of the Ag1–Ag3 pairs at 4.01 Å)", "energy_meV_per_magnetic_atom": -21}, {"order": "spins opposed in all of the Ag1–Cu pairs at 3.32 Å, none of the Ag3–Cu pairs at 3.48 Å, none of the Ag3–Ag3 pairs at 3.76 Å and all of the Ag1–Ag3 pairs at 4.01 Å", "energy_meV_per_magnetic_atom": -19.9}, {"order": "parallel spins", "energy_meV_per_magnetic_atom": 0}]}, "ground_state": {"method": "r²SCAN+U", "program": "dft", "energy_above_hull_meV_per_atom": 26}, "notes_on_the_results": {"notes": ["By their coarse meshes of k-points, the list's energies can be several meV off.", "The crystal's relaxation moved far from the starting structure.", "The crystal's relaxation began in space group R-3 with 20 atoms in the primitive cell, and didn't keep that symmetry.", "The magnetic order is undecided, since the lowest states are too close to rank with confidence. One of them has a net moment of 2.0 μB per formula unit, and the values are for another. Spins are parallel out to 3.32 Å, and opposed in all of the Ag3–Cu pairs at 3.48 Å and in none of the Ag3–Ag3 pairs at 3.76 Å. The pairs that F bridges at over 140° are Ag–F–Ag at 4.01 Å (142°), all opposed.", "No state is clearly lower than this one, of those found from 37 collinear starts. The list's distances and energies, per magnetic atom, are from rougher runs with fewer k-points, on one structure close to the final one. With the two compared states relaxed and with the full k-points, this state lies 7.8 meV per magnetic atom below parallel spins. The list leaves out further states, from −19.8 up. The atoms that count as magnetic here are 3/7 of the Ag and all of the Cu.", "The electrons with a U may settle in several states, and this is the lowest that a search found in this cell. The orbitals with a U have less symmetry than the starting structure, and the atoms were free to follow.", "The crystal has moments on Ag, which has no U, and in our tests on such compounds so narrow a gap in r²SCAN+U was typically a seventh of HSE06's."]}}